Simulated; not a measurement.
{"material": "monolayer MoSe₂ on TaN(110)", "family": "contacts to monolayer semiconductors", "design": {"channel": "MoSe2", "contact": "TaN", "face": "(110)"}, "system": "monolayer MoSe₂ on TaN(110)", "channel": "MoSe₂", "contact": "TaN", "contact_structure": "rock salt", "contact_face": "(110)", "method": "One unstrained sheet on a slab of the contact, relaxed in r²SCAN+rVV10 by our DFT code, with 0.1 eV of Gaussian smearing, from a structure that the learned potential PET-MAD had chosen and relaxed. The free sheet's HSE06 band edges, with spin–orbit shifts from r²SCAN in VASP, are placed by the electrostatic potential at the sheet's innermost atoms. The values are the cells' weighted mean.", "check_against_measurements": {"summary": "Against published spectra of 18 monolayers on clean conductors (such as those of Bruix et al.), hole barriers were 0.20 eV off (root mean square, and 0.64 at worst), and the change from one channel to another 0.13 eV off, while three monolayer transistors' electron barriers (Xing et al. and Liu et al.) were 0.16 to 0.63 eV under the calculated ones. The change from one contact to another is much less sure: in those spectra it was 0.23 eV off, no better than predicting no change (0.20), and in devices, mostly of thicker flakes that were calculated as one sheet, it was 0.34 eV off against 0.42, a gain that rests on one laboratory's series, with only 5 of 14 large calculated changes measured at half their size or more. One more measured contact gave no result, as its relaxation didn't settle. A later comparison, with one spectrum each of MoSSe, WSSe, PtTe₂, phosphorene, arsenene and PbI₂ (such as that of Sakano et al.), was worse: their hole barriers were 0.38 eV off (0.73 for phosphorene), and a change of channel 0.41 eV, against 0.73 for predicting none. Beyond those, only the dichalcogenides of Mo and W, PtSe₂, InSe and GaSe were compared. The other properties, the metallic compounds and most of the other contacts weren't.", "properties": {"electron barrier": {"bar": "missed, with an error of 0.23 eV in a change of contact in spectra, against 0.20 for predicting no change, though it met the bar in devices and, over all the spectra, for a change of channel", "least_change_taken_as_resolved": "0.45 eV"}, "hole barrier": {"bar": "missed, with an error of 0.23 eV in a change of contact in spectra, against 0.20 for predicting no change, though it met the bar in devices and, over all the spectra, for a change of channel", "least_change_taken_as_resolved": "0.45 eV"}}, "failed": {"a barrier's change between two contacts, against spectra": "an error in a change of 0.23 eV, against a bar of 0.40 and 0.20 for predicting no change, though it beat that against devices"}}, "limits": "This is an ideal, clean and static contact to an undoped sheet, unlike a metal that is evaporated straight onto one. The free sheet's edges are moved rigidly, which leaves out the contact's screening of the gap and the mixing of their states. Barriers read from transistors can be far lower. Only pure Fe, Co and Ni have spin, and no charge density wave is looked for, though a contact's free top layer can relax into one. The sheet can shift one thin slab's work function by up to about 0.3 eV.", "caution": "Some of these results are doubtful; see the notes after them.", "definitions": "The electron barrier is the sheet's conduction edge less the Fermi level, and the hole barrier the Fermi level less its valence edge. The spacing is between the two facing planes of atoms. The work of separation parts the two without letting either relax.", "free_sheet": {"structure": "2H", "lattice_A": [3.304, 3.304], "ionisation_energy_eV": 5.622, "electron_affinity_eV": 3.817}, "values": {"electron_barrier_eV": 0.591, "hole_barrier_eV": 1.214, "work_function_of_slab_underside_eV": 4.38, "vacuum_level_change_on_adding_sheet_eV": -0.008, "rigid_work_of_separation_J_per_m2": 1.434, "spacing_between_outer_planes_A": 2.569}, "cells": [{"contact_thickness": "6 planes", "contact_strains": [-0.0038, -0.0239], "area_A2": 132.33, "weight": 0.5, "values": {"electron_barrier_eV": 0.594, "hole_barrier_eV": 1.211, "work_function_of_slab_underside_eV": 4.17, "vacuum_level_change_on_adding_sheet_eV": 0.205, "rigid_work_of_separation_J_per_m2": 1.428, "spacing_between_outer_planes_A": 2.57}, "largest_force_eV_per_A": 0.024, "structure_from_learned_potential": {"cell_A": [[-1.652, 8.583, 0.0], [-14.866, -2.861, 0.0], [0.0, 0.0, 27.973]], "symbols": ["Mo", "Se", "Se", "Mo", "Se", "Se", "Mo", "Se", "Se", "Mo", "Se", "Se", "Mo", "Se", "Se", "Mo", "Se", "Se", "Mo", "Se", "Se", "Mo", "Se", "Se", "Mo", "Se", "Se", "Mo", "Se", "Se", "Mo", "Se", "Se", "Mo", "Se", "Se", "Mo", "Se", "Se", "Mo", "Se", "Se", "Ta", "Ta", "Ta", "Ta", "Ta", "Ta", "Ta", "Ta", "Ta", "Ta", "N", "N", "N", "N", "N", "N", "N", "N", "N", "N", "Ta", "Ta", "Ta", "Ta", "Ta", "Ta", "Ta", "Ta", "Ta", "Ta", "N", "N", "N", "N", "N", "N", "N", "N", "N", "N", "Ta", "Ta", "Ta", "Ta", "Ta", "Ta", "Ta", "Ta", "Ta", "Ta", "N", "N", "N", "N", "N", "N", "N", "N", "N", "N", "Ta", "Ta", "Ta", "Ta", "Ta", "Ta", "Ta", "Ta", "Ta", "Ta", "N", "N", "N", "N", "N", "N", "N", "N", "N", "N", "Ta", "Ta", "Ta", "Ta", "Ta", "Ta", "Ta", "Ta", "Ta", "Ta", "N", "N", "N", "N", "N", "N", "N", "N", "N", "N", "Ta", "Ta", "Ta", "Ta", "Ta", "Ta", "Ta", "Ta", "Ta", "Ta", "N", "N", "N", "N", "N", "N", "N", "N", "N", "N"], "positions_A": [[-28.355, 4.095, 19.161], [-28.355, 5.945, 20.908], [-28.322, 6.057, 17.647], [-30.006, 6.928, 19.272], [-30.004, 8.898, 20.835], [-29.974, 8.728, 17.561], [-25.07, 4.1, 19.287], [-25.042, 5.997, 20.967], [-25.016, 5.998, 17.685], [-26.682, 6.941, 19.29], [-26.741, 8.897, 20.874], [-26.652, 8.773, 17.55], [-28.348, 9.829, 19.14], [-28.418, 11.698, 20.848], [-28.333, 11.787, 17.424], [-21.768, 4.095, 19.328], [-21.717, 6.034, 20.945], [-21.774, 5.945, 17.633], [-23.39, 6.958, 19.292], [-23.438, 8.88, 20.934], [-23.39, 8.86, 17.591], [-25.064, 9.832, 19.236], [-25.094, 11.705, 20.956], [-25.074, 11.794, 17.64], [-18.466, 4.088, 19.256], [-18.421, 6.04, 20.836], [-18.502, 5.897, 17.458], [-20.105, 6.961, 19.21], [-20.111, 8.846, 20.923], [-20.136, 8.941, 17.596], [-21.776, 9.832, 19.297], [-21.739, 11.73, 20.973], [-21.818, 11.734, 17.687], [-15.142, 4.08, 19.133], [-15.175, 6.006, 20.747], [-15.149, 5.96, 17.312], [-16.827, 6.971, 19.112], [-16.808, 8.808, 20.885], [-16.83, 8.991, 17.595], [-18.476, 9.832, 19.282], [-18.408, 11.761, 20.89], [-18.517, 11.683, 17.626], [-0.78, 4.096, 14.912], [0.003, 0.081, 14.889], [-3.771, 3.564, 14.916], [-2.967, -0.459, 14.896], [-6.798, 3.254, 14.923], [-5.917, -1.254, 14.886], [-9.791, 2.74, 14.912], [-8.93, -1.834, 14.89], [-12.771, 2.186, 14.917], [-11.891, -2.404, 14.917], [-12.324, -0.183, 14.88], [-13.129, 4.195, 15.063], [-0.417, 2.063, 15.042], [-1.216, 6.419, 14.883], [-3.386, 1.541, 15.048], [-4.183, 5.832, 14.935], [-6.384, 1.004, 14.915], [-7.163, 5.29, 15.105], [-9.378, 0.459, 14.917], [-10.161, 4.754, 15.05], [-14.597, 3.86, 13.571], [-13.821, -0.419, 13.57], [-2.72, 6.124, 13.626], [-1.901, 1.846, 13.54], [-5.708, 5.588, 13.602], [-4.875, 1.268, 13.59], [-8.656, 5.028, 13.579], [-7.869, 0.701, 13.625], [-11.658, 4.447, 13.551], [-10.852, 0.166, 13.611], [-11.23, 2.28, 13.332], [-12.065, 6.62, 13.33], [-14.205, 1.721, 13.343], [-15.032, 6.013, 13.322], [-2.315, 4.015, 13.335], [-3.144, 8.255, 13.321], [-5.289, 3.431, 13.33], [-6.112, 7.722, 13.314], [-8.25, 2.844, 13.332], [-9.075, 7.178, 13.325], [-11.893, -2.289, 11.652], [-12.719, 2.003, 11.652], [0.0, 0.0, 11.652], [-0.826, 4.292, 11.652], [-2.973, -0.572, 11.652], [-3.799, 3.719, 11.652], [-5.947, -1.144, 11.652], [-6.772, 3.147, 11.652], [-8.92, -1.717, 11.652], [-9.746, 2.575, 11.652], [-10.159, 4.721, 11.95], [-9.333, 0.429, 11.95], [-13.132, 4.148, 11.95], [-12.306, -0.143, 11.95], [-1.239, 6.437, 11.95], [-0.413, 2.146, 11.95], [-4.212, 5.865, 11.95], [-3.386, 1.574, 11.95], [-7.186, 5.293, 11.95], [-6.36, 1.001, 11.95], [-10.82, 0.143, 10.349], [-11.645, 4.435, 10.349], [-13.793, -0.429, 10.349], [-14.619, 3.862, 10.349], [-1.9, 1.86, 10.349], [-2.726, 6.151, 10.349], [-4.873, 1.288, 10.349], [-5.699, 5.579, 10.349], [-7.846, 0.715, 10.349], [-8.672, 5.007, 10.349], [-9.085, 7.153, 10.052], [-8.259, 2.861, 10.052], [-12.058, 6.58, 10.052], [-11.232, 2.289, 10.052], [-15.032, 6.008, 10.052], [-14.206, 1.717, 10.052], [-3.138, 8.297, 10.052], [-2.313, 4.005, 10.052], [-6.112, 7.725, 10.052], [-5.286, 3.433, 10.052], [-9.746, 2.575, 8.443], [-10.572, 6.866, 8.443], [-12.719, 2.003, 8.443], [-13.545, 6.294, 8.443], [-0.826, 4.292, 8.443], [-1.652, 8.583, 8.443], [-3.799, 3.719, 8.443], [-4.625, 8.011, 8.443], [-6.772, 3.147, 8.443], [-7.598, 7.439, 8.443], [-6.36, 1.001, 8.697], [-7.186, 5.293, 8.697], [-9.333, 0.429, 8.697], [-10.159, 4.721, 8.697], [-12.306, -0.143, 8.697], [-13.132, 4.148, 8.697], [-0.413, 2.146, 8.697], [-1.239, 6.437, 8.697], [-3.386, 1.574, 8.697], [-4.212, 5.865, 8.697], [-8.672, 5.007, 7.156], [-7.846, 0.715, 7.156], [-11.645, 4.435, 7.156], [-10.82, 0.143, 7.156], [-14.619, 3.862, 7.156], [-13.793, -0.429, 7.156], [-2.726, 6.151, 7.156], [-1.9, 1.86, 7.156], [-5.699, 5.579, 7.156], [-4.873, 1.288, 7.156], [-5.286, 3.433, 7.0], [-6.112, 7.725, 7.0], [-8.259, 2.861, 7.0], [-9.085, 7.153, 7.0], [-11.232, 2.289, 7.0], [-12.058, 6.58, 7.0], [-14.206, 1.717, 7.0], [-15.032, 6.008, 7.0], [-2.313, 4.005, 7.0], [-3.138, 8.297, 7.0]]}, "structure_after_dft": {"cell_A": [[-1.652, 8.583, 0.0], [-14.866, -2.861, 0.0], [0.0, 0.0, 27.973]], "symbols": ["Mo", "Se", "Se", "Mo", "Se", "Se", "Mo", "Se", "Se", "Mo", "Se", "Se", "Mo", "Se", "Se", "Mo", "Se", "Se", "Mo", "Se", "Se", "Mo", "Se", "Se", "Mo", "Se", "Se", "Mo", "Se", "Se", "Mo", "Se", "Se", "Mo", "Se", "Se", "Mo", "Se", "Se", "Mo", "Se", "Se", "Ta", "Ta", "Ta", "Ta", "Ta", "Ta", "Ta", "Ta", "Ta", "Ta", "N", "N", "N", "N", "N", "N", "N", "N", "N", "N", "Ta", "Ta", "Ta", "Ta", "Ta", "Ta", "Ta", "Ta", "Ta", "Ta", "N", "N", "N", "N", "N", "N", "N", "N", "N", "N", "Ta", "Ta", "Ta", "Ta", "Ta", "Ta", "Ta", "Ta", "Ta", "Ta", "N", "N", "N", "N", "N", "N", "N", "N", "N", "N", "Ta", "Ta", "Ta", "Ta", "Ta", "Ta", "Ta", "Ta", "Ta", "Ta", "N", "N", "N", "N", "N", "N", "N", "N", "N", "N", "Ta", "Ta", "Ta", "Ta", "Ta", "Ta", "Ta", "Ta", "Ta", "Ta", "N", "N", "N", "N", "N", "N", "N", "N", "N", "N", "Ta", "Ta", "Ta", "Ta", "Ta", "Ta", "Ta", "Ta", "Ta", "Ta", "N", "N", "N", "N", "N", "N", "N", "N", "N", "N"], "positions_A": [[-28.34, 4.194, 19.096], [-28.34, 6.012, 20.874], [-28.314, 6.158, 17.572], [-29.988, 7.001, 19.249], [-29.977, 8.983, 20.791], [-29.964, 8.797, 17.529], [-25.019, 4.243, 19.264], [-25.042, 6.104, 20.967], [-24.977, 6.138, 17.642], [-26.671, 7.024, 19.271], [-26.729, 9.005, 20.828], [-26.626, 8.862, 17.548], [-28.334, 9.931, 19.098], [-28.39, 11.814, 20.776], [-28.267, 11.9, 17.359], [-21.728, 4.239, 19.336], [-21.711, 6.144, 20.983], [-21.739, 6.08, 17.615], [-23.371, 7.06, 19.317], [-23.449, 9.001, 20.936], [-23.355, 8.955, 17.619], [-25.039, 9.973, 19.215], [-25.071, 11.838, 20.933], [-25.017, 11.957, 17.57], [-18.456, 4.182, 19.278], [-18.4, 6.141, 20.846], [-18.545, 5.973, 17.47], [-20.114, 7.065, 19.252], [-20.1, 8.965, 20.952], [-20.14, 9.031, 17.621], [-21.762, 9.956, 19.336], [-21.733, 11.859, 21.0], [-21.792, 11.843, 17.665], [-15.144, 4.157, 19.11], [-15.142, 6.102, 20.702], [-15.239, 6.003, 17.284], [-16.83, 7.051, 19.092], [-16.785, 8.896, 20.866], [-16.866, 9.077, 17.575], [-18.468, 9.943, 19.308], [-18.38, 11.875, 20.906], [-18.532, 11.766, 17.598], [-0.755, 4.018, 14.946], [0.026, 0.128, 14.941], [-3.758, 3.518, 14.965], [-2.997, -0.37, 14.961], [-6.807, 3.3, 14.964], [-5.907, -1.388, 14.976], [-9.81, 2.786, 14.973], [-8.936, -1.924, 14.955], [-12.787, 2.296, 14.971], [-11.891, -2.402, 14.961], [-12.314, -0.204, 14.843], [-13.131, 4.256, 15.131], [-0.4, 2.051, 15.121], [-1.223, 6.48, 14.843], [-3.385, 1.569, 15.151], [-4.195, 5.858, 14.857], [-6.368, 0.99, 14.854], [-7.163, 5.239, 15.181], [-9.368, 0.419, 14.861], [-10.169, 4.728, 15.104], [-14.553, 3.871, 13.565], [-13.858, -0.416, 13.558], [-2.698, 6.099, 13.647], [-1.905, 1.864, 13.536], [-5.748, 5.583, 13.612], [-4.82, 1.278, 13.602], [-8.662, 5.033, 13.559], [-7.852, 0.707, 13.641], [-11.646, 4.429, 13.525], [-10.875, 0.21, 13.606], [-11.227, 2.258, 13.346], [-12.084, 6.638, 13.352], [-14.196, 1.732, 13.348], [-15.028, 6.017, 13.33], [-2.322, 4.049, 13.346], [-3.119, 8.232, 13.356], [-5.29, 3.432, 13.352], [-6.116, 7.726, 13.344], [-8.254, 2.811, 13.356], [-9.096, 7.207, 13.362], [-11.893, -2.289, 11.663], [-12.719, 2.003, 11.663], [0.0, 0.0, 11.663], [-0.826, 4.292, 11.663], [-2.973, -0.572, 11.663], [-3.799, 3.719, 11.663], [-5.947, -1.144, 11.663], [-6.772, 3.147, 11.663], [-8.92, -1.717, 11.663], [-9.746, 2.575, 11.663], [-10.159, 4.721, 11.942], [-9.333, 0.429, 11.942], [-13.132, 4.148, 11.942], [-12.306, -0.143, 11.942], [-1.239, 6.437, 11.942], [-0.413, 2.146, 11.942], [-4.212, 5.865, 11.942], [-3.386, 1.574, 11.942], [-7.186, 5.293, 11.942], [-6.36, 1.001, 11.942], [-10.82, 0.143, 10.373], [-11.645, 4.435, 10.373], [-13.793, -0.429, 10.373], [-14.619, 3.862, 10.373], [-1.9, 1.86, 10.373], [-2.726, 6.151, 10.373], [-4.873, 1.288, 10.373], [-5.699, 5.579, 10.373], [-7.846, 0.715, 10.373], [-8.672, 5.007, 10.373], [-9.085, 7.153, 10.072], [-8.259, 2.861, 10.072], [-12.058, 6.58, 10.072], [-11.232, 2.289, 10.072], [-15.032, 6.008, 10.072], [-14.206, 1.717, 10.072], [-3.138, 8.297, 10.072], [-2.313, 4.005, 10.072], [-6.112, 7.725, 10.072], [-5.286, 3.433, 10.072], [-9.746, 2.575, 8.424], [-10.572, 6.866, 8.424], [-12.719, 2.003, 8.424], [-13.545, 6.294, 8.424], [-0.826, 4.292, 8.424], [-1.652, 8.583, 8.424], [-3.799, 3.719, 8.424], [-4.625, 8.011, 8.424], [-6.772, 3.147, 8.424], [-7.598, 7.439, 8.424], [-6.36, 1.001, 8.722], [-7.186, 5.293, 8.722], [-9.333, 0.429, 8.722], [-10.159, 4.721, 8.722], [-12.306, -0.143, 8.722], [-13.132, 4.148, 8.722], [-0.413, 2.146, 8.722], [-1.239, 6.437, 8.722], [-3.386, 1.574, 8.722], [-4.212, 5.865, 8.722], [-8.672, 5.007, 7.171], [-7.846, 0.715, 7.171], [-11.645, 4.435, 7.171], [-10.82, 0.143, 7.171], [-14.619, 3.862, 7.171], [-13.793, -0.429, 7.171], [-2.726, 6.151, 7.171], [-1.9, 1.86, 7.171], [-5.699, 5.579, 7.171], [-4.873, 1.288, 7.171], [-5.286, 3.433, 6.954], [-6.112, 7.725, 6.954], [-8.259, 2.861, 6.954], [-9.085, 7.153, 6.954], [-11.232, 2.289, 6.954], [-12.058, 6.58, 6.954], [-14.206, 1.717, 6.954], [-15.032, 6.008, 6.954], [-2.313, 4.005, 6.954], [-3.138, 8.297, 6.954]]}}, {"contact_thickness": "7 planes", "contact_strains": [-0.0038, -0.0239], "area_A2": 132.33, "weight": 0.5, "values": {"electron_barrier_eV": 0.589, "hole_barrier_eV": 1.216, "work_function_of_slab_underside_eV": 4.589, "vacuum_level_change_on_adding_sheet_eV": -0.22, "rigid_work_of_separation_J_per_m2": 1.44, "spacing_between_outer_planes_A": 2.567}, "largest_force_eV_per_A": 0.031, "structure_from_learned_potential": {"cell_A": [[-1.652, 8.583, 0.0], [-14.866, -2.861, 0.0], [0.0, 0.0, 29.542]], "symbols": ["Mo", "Se", "Se", "Mo", "Se", "Se", "Mo", "Se", "Se", "Mo", "Se", "Se", "Mo", "Se", "Se", "Mo", "Se", "Se", "Mo", "Se", "Se", "Mo", "Se", "Se", "Mo", "Se", "Se", "Mo", "Se", "Se", "Mo", "Se", "Se", "Mo", "Se", "Se", "Mo", "Se", "Se", "Mo", "Se", "Se", "Ta", "Ta", "Ta", "Ta", "Ta", "Ta", "Ta", "Ta", "Ta", "Ta", "N", "N", "N", "N", "N", "N", "N", "N", "N", "N", "Ta", "Ta", "Ta", "Ta", "Ta", "Ta", "Ta", "Ta", "Ta", "Ta", "N", "N", "N", "N", "N", "N", "N", "N", "N", "N", "Ta", "Ta", "Ta", "Ta", "Ta", "Ta", "Ta", "Ta", "Ta", "Ta", "N", "N", "N", "N", "N", "N", "N", "N", "N", "N", "Ta", "Ta", "Ta", "Ta", "Ta", "Ta", "Ta", "Ta", "Ta", "Ta", "N", "N", "N", "N", "N", "N", "N", "N", "N", "N", "Ta", "Ta", "Ta", "Ta", "Ta", "Ta", "Ta", "Ta", "Ta", "Ta", "N", "N", "N", "N", "N", "N", "N", "N", "N", "N", "Ta", "Ta", "Ta", "Ta", "Ta", "Ta", "Ta", "Ta", "Ta", "Ta", "N", "N", "N", "N", "N", "N", "N", "N", "N", "N", "Ta", "Ta", "Ta", "Ta", "Ta", "Ta", "Ta", "Ta", "Ta", "Ta", "N", "N", "N", "N", "N", "N", "N", "N", "N", "N"], "positions_A": [[-14.997, 6.692, 20.867], [-14.96, 8.59, 22.542], [-15.04, 8.594, 19.257], [-16.64, 9.538, 20.898], [-16.588, 11.477, 22.515], [-16.645, 11.388, 19.204], [-11.696, 6.692, 20.85], [-11.628, 8.621, 22.458], [-11.738, 8.542, 19.196], [-13.339, 9.532, 20.825], [-13.293, 11.484, 22.405], [-13.375, 11.338, 19.022], [-14.976, 12.405, 20.779], [-14.983, 14.289, 22.492], [-15.009, 14.384, 19.164], [-8.36, 6.648, 20.839], [-8.358, 8.619, 22.402], [-8.327, 8.448, 19.127], [-10.014, 9.522, 20.7], [-10.048, 11.449, 22.313], [-10.021, 11.402, 18.874], [-11.701, 12.414, 20.679], [-11.68, 14.251, 22.452], [-11.703, 14.434, 19.16], [-5.035, 6.661, 20.86], [-5.095, 8.619, 22.442], [-5.005, 8.493, 19.119], [-6.702, 9.55, 20.707], [-6.773, 11.419, 22.415], [-6.687, 11.509, 18.987], [-8.361, 12.4, 20.729], [-8.362, 14.249, 22.476], [-8.327, 14.362, 19.215], [-1.744, 6.678, 20.863], [-1.792, 8.601, 22.503], [-1.743, 8.58, 19.16], [-3.417, 9.554, 20.804], [-3.448, 11.426, 22.524], [-3.427, 11.517, 19.207], [-5.075, 12.404, 20.856], [-5.048, 14.299, 22.536], [-5.021, 14.302, 19.255], [-0.799, 4.186, 16.461], [-0.023, 0.101, 16.5], [-3.811, 3.602, 16.467], [-3.018, -0.409, 16.488], [-6.771, 3.035, 16.494], [-5.999, -0.961, 16.492], [-9.742, 2.656, 16.464], [-8.872, -1.909, 16.487], [-12.712, 2.115, 16.471], [-11.864, -2.441, 16.492], [-12.273, -0.175, 16.514], [-13.135, 4.116, 16.617], [-0.387, 2.143, 16.671], [-1.266, 6.44, 16.496], [-3.388, 1.607, 16.624], [-4.256, 5.894, 16.494], [-6.359, 1.05, 16.631], [-7.198, 5.253, 16.456], [-9.313, 0.413, 16.46], [-10.16, 4.641, 16.61], [-14.626, 3.84, 15.155], [-13.797, -0.42, 15.167], [-2.747, 6.135, 15.187], [-1.884, 1.88, 15.147], [-5.728, 5.602, 15.173], [-4.884, 1.3, 15.118], [-8.694, 5.018, 15.138], [-7.83, 0.711, 15.138], [-11.648, 4.421, 15.108], [-10.814, 0.115, 15.188], [-11.239, 2.248, 14.885], [-12.062, 6.589, 14.897], [-14.206, 1.712, 14.877], [-15.034, 6.005, 14.894], [-2.303, 4.027, 14.889], [-3.13, 8.28, 14.896], [-5.29, 3.47, 14.894], [-6.109, 7.716, 14.894], [-8.26, 2.865, 14.885], [-9.084, 7.157, 14.904], [-11.893, -2.289, 13.226], [-12.719, 2.003, 13.226], [0.0, 0.0, 13.226], [-0.826, 4.292, 13.226], [-2.973, -0.572, 13.226], [-3.799, 3.719, 13.226], [-5.947, -1.144, 13.226], [-6.772, 3.147, 13.226], [-8.92, -1.717, 13.226], [-9.746, 2.575, 13.226], [-10.159, 4.721, 13.542], [-9.333, 0.429, 13.542], [-13.132, 4.148, 13.542], [-12.306, -0.143, 13.542], [-1.239, 6.437, 13.542], [-0.413, 2.146, 13.542], [-4.212, 5.865, 13.542], [-3.386, 1.574, 13.542], [-7.186, 5.293, 13.542], [-6.36, 1.001, 13.542], [-10.82, 0.143, 11.938], [-11.645, 4.435, 11.938], [-13.793, -0.429, 11.938], [-14.619, 3.862, 11.938], [-1.9, 1.86, 11.938], [-2.726, 6.151, 11.938], [-4.873, 1.288, 11.938], [-5.699, 5.579, 11.938], [-7.846, 0.715, 11.938], [-8.672, 5.007, 11.938], [-9.085, 7.153, 11.592], [-8.259, 2.861, 11.592], [-12.058, 6.58, 11.592], [-11.232, 2.289, 11.592], [-15.032, 6.008, 11.592], [-14.206, 1.717, 11.592], [-3.138, 8.297, 11.592], [-2.313, 4.005, 11.592], [-6.112, 7.725, 11.592], [-5.286, 3.433, 11.592], [-9.746, 2.575, 10.051], [-10.572, 6.866, 10.051], [-12.719, 2.003, 10.051], [-13.545, 6.294, 10.051], [-0.826, 4.292, 10.051], [-1.652, 8.583, 10.051], [-3.799, 3.719, 10.051], [-4.625, 8.011, 10.051], [-6.772, 3.147, 10.051], [-7.598, 7.439, 10.051], [-6.36, 1.001, 10.25], [-7.186, 5.293, 10.25], [-9.333, 0.429, 10.25], [-10.159, 4.721, 10.25], [-12.306, -0.143, 10.25], [-13.132, 4.148, 10.25], [-0.413, 2.146, 10.25], [-1.239, 6.437, 10.25], [-3.386, 1.574, 10.25], [-4.212, 5.865, 10.25], [-8.672, 5.007, 8.508], [-7.846, 0.715, 8.508], [-11.645, 4.435, 8.508], [-10.82, 0.143, 8.508], [-14.619, 3.862, 8.508], [-13.793, -0.429, 8.508], [-2.726, 6.151, 8.508], [-1.9, 1.86, 8.508], [-5.699, 5.579, 8.508], [-4.873, 1.288, 8.508], [-5.286, 3.433, 8.528], [-6.112, 7.725, 8.528], [-8.259, 2.861, 8.528], [-9.085, 7.153, 8.528], [-11.232, 2.289, 8.528], [-12.058, 6.58, 8.528], [-14.206, 1.717, 8.528], [-15.032, 6.008, 8.528], [-2.313, 4.005, 8.528], [-3.138, 8.297, 8.528], [-7.598, 7.439, 7.086], [-6.772, 3.147, 7.086], [-10.572, 6.866, 7.086], [-9.746, 2.575, 7.086], [-13.545, 6.294, 7.086], [-12.719, 2.003, 7.086], [-1.652, 8.583, 7.086], [-0.826, 4.292, 7.086], [-4.625, 8.011, 7.086], [-3.799, 3.719, 7.086], [-4.212, 5.865, 7.0], [-3.386, 1.574, 7.0], [-7.186, 5.293, 7.0], [-6.36, 1.001, 7.0], [-10.159, 4.721, 7.0], [-9.333, 0.429, 7.0], [-13.132, 4.148, 7.0], [-12.306, -0.143, 7.0], [-1.239, 6.437, 7.0], [-0.413, 2.146, 7.0]]}, "structure_after_dft": {"cell_A": [[-1.652, 8.583, 0.0], [-14.866, -2.861, 0.0], [0.0, 0.0, 29.542]], "symbols": ["Mo", "Se", "Se", "Mo", "Se", "Se", "Mo", "Se", "Se", "Mo", "Se", "Se", "Mo", "Se", "Se", "Mo", "Se", "Se", "Mo", "Se", "Se", "Mo", "Se", "Se", "Mo", "Se", "Se", "Mo", "Se", "Se", "Mo", "Se", "Se", "Mo", "Se", "Se", "Mo", "Se", "Se", "Mo", "Se", "Se", "Ta", "Ta", "Ta", "Ta", "Ta", "Ta", "Ta", "Ta", "Ta", "Ta", "N", "N", "N", "N", "N", "N", "N", "N", "N", "N", "Ta", "Ta", "Ta", "Ta", "Ta", "Ta", "Ta", "Ta", "Ta", "Ta", "N", "N", "N", "N", "N", "N", "N", "N", "N", "N", "Ta", "Ta", "Ta", "Ta", "Ta", "Ta", "Ta", "Ta", "Ta", "Ta", "N", "N", "N", "N", "N", "N", "N", "N", "N", "N", "Ta", "Ta", "Ta", "Ta", "Ta", "Ta", "Ta", "Ta", "Ta", "Ta", "N", "N", "N", "N", "N", "N", "N", "N", "N", "N", "Ta", "Ta", "Ta", "Ta", "Ta", "Ta", "Ta", "Ta", "Ta", "Ta", "N", "N", "N", "N", "N", "N", "N", "N", "N", "N", "Ta", "Ta", "Ta", "Ta", "Ta", "Ta", "Ta", "Ta", "Ta", "Ta", "N", "N", "N", "N", "N", "N", "N", "N", "N", "N", "Ta", "Ta", "Ta", "Ta", "Ta", "Ta", "Ta", "Ta", "Ta", "Ta", "N", "N", "N", "N", "N", "N", "N", "N", "N", "N"], "positions_A": [[-14.964, 6.801, 20.897], [-14.93, 8.707, 22.561], [-14.996, 8.691, 19.227], [-16.58, 9.676, 20.902], [-16.562, 11.579, 22.55], [-16.592, 11.511, 19.177], [-11.669, 6.79, 20.866], [-11.579, 8.721, 22.463], [-11.733, 8.612, 19.157], [-13.308, 9.613, 20.836], [-13.25, 11.571, 22.404], [-13.404, 11.4, 19.025], [-14.968, 12.494, 20.814], [-14.951, 14.396, 22.513], [-14.994, 14.46, 19.182], [-8.317, 6.71, 20.808], [-8.312, 8.692, 22.35], [-8.297, 8.504, 19.087], [-9.995, 9.588, 20.666], [-9.995, 11.532, 22.26], [-10.091, 11.432, 18.835], [-11.682, 12.476, 20.646], [-11.636, 14.323, 22.42], [-11.716, 14.506, 19.135], [-5.002, 6.734, 20.837], [-5.064, 8.717, 22.39], [-4.959, 8.573, 19.116], [-6.67, 9.642, 20.659], [-6.722, 11.524, 22.341], [-6.599, 11.613, 18.924], [-8.322, 12.487, 20.663], [-8.326, 14.306, 22.438], [-8.294, 14.447, 19.137], [-1.703, 6.77, 20.882], [-1.783, 8.712, 22.5], [-1.69, 8.664, 19.182], [-3.371, 9.685, 20.78], [-3.402, 11.549, 22.498], [-3.348, 11.671, 19.137], [-5.002, 12.537, 20.829], [-5.026, 14.399, 22.533], [-4.961, 14.431, 19.206], [-0.794, 4.043, 16.544], [-0.035, 0.148, 16.522], [-3.813, 3.514, 16.515], [-3.042, -0.366, 16.537], [-6.786, 3.034, 16.532], [-6.012, -0.851, 16.527], [-9.718, 2.696, 16.498], [-8.849, -1.994, 16.51], [-12.743, 2.195, 16.528], [-11.847, -2.498, 16.524], [-12.285, -0.148, 16.42], [-13.133, 4.13, 16.717], [-0.397, 2.082, 16.74], [-1.249, 6.422, 16.422], [-3.395, 1.578, 16.679], [-4.248, 5.854, 16.429], [-6.358, 1.113, 16.69], [-7.191, 5.236, 16.409], [-9.324, 0.467, 16.402], [-10.149, 4.617, 16.688], [-14.571, 3.852, 15.177], [-13.841, -0.421, 15.196], [-2.732, 6.135, 15.21], [-1.9, 1.889, 15.128], [-5.754, 5.653, 15.176], [-4.861, 1.277, 15.098], [-8.74, 5.017, 15.138], [-7.784, 0.722, 15.145], [-11.657, 4.446, 15.112], [-10.792, 0.077, 15.199], [-11.217, 2.23, 14.909], [-12.068, 6.616, 14.894], [-14.211, 1.72, 14.898], [-15.039, 6.008, 14.904], [-2.322, 4.057, 14.907], [-3.136, 8.249, 14.91], [-5.311, 3.484, 14.912], [-6.102, 7.696, 14.892], [-8.255, 2.867, 14.882], [-9.077, 7.164, 14.9], [-11.893, -2.289, 13.215], [-12.719, 2.003, 13.215], [0.0, 0.0, 13.215], [-0.826, 4.292, 13.215], [-2.973, -0.572, 13.215], [-3.799, 3.719, 13.215], [-5.947, -1.144, 13.215], [-6.772, 3.147, 13.215], [-8.92, -1.717, 13.215], [-9.746, 2.575, 13.215], [-10.159, 4.721, 13.518], [-9.333, 0.429, 13.518], [-13.132, 4.148, 13.518], [-12.306, -0.143, 13.518], [-1.239, 6.437, 13.518], [-0.413, 2.146, 13.518], [-4.212, 5.865, 13.518], [-3.386, 1.574, 13.518], [-7.186, 5.293, 13.518], [-6.36, 1.001, 13.518], [-10.82, 0.143, 11.912], [-11.645, 4.435, 11.912], [-13.793, -0.429, 11.912], [-14.619, 3.862, 11.912], [-1.9, 1.86, 11.912], [-2.726, 6.151, 11.912], [-4.873, 1.288, 11.912], [-5.699, 5.579, 11.912], [-7.846, 0.715, 11.912], [-8.672, 5.007, 11.912], [-9.085, 7.153, 11.606], [-8.259, 2.861, 11.606], [-12.058, 6.58, 11.606], [-11.232, 2.289, 11.606], [-15.032, 6.008, 11.606], [-14.206, 1.717, 11.606], [-3.138, 8.297, 11.606], [-2.313, 4.005, 11.606], [-6.112, 7.725, 11.606], [-5.286, 3.433, 11.606], [-9.746, 2.575, 10.064], [-10.572, 6.866, 10.064], [-12.719, 2.003, 10.064], [-13.545, 6.294, 10.064], [-0.826, 4.292, 10.064], [-1.652, 8.583, 10.064], [-3.799, 3.719, 10.064], [-4.625, 8.011, 10.064], [-6.772, 3.147, 10.064], [-7.598, 7.439, 10.064], [-6.36, 1.001, 10.259], [-7.186, 5.293, 10.259], [-9.333, 0.429, 10.259], [-10.159, 4.721, 10.259], [-12.306, -0.143, 10.259], [-13.132, 4.148, 10.259], [-0.413, 2.146, 10.259], [-1.239, 6.437, 10.259], [-3.386, 1.574, 10.259], [-4.212, 5.865, 10.259], [-8.672, 5.007, 8.539], [-7.846, 0.715, 8.539], [-11.645, 4.435, 8.539], [-10.82, 0.143, 8.539], [-14.619, 3.862, 8.539], [-13.793, -0.429, 8.539], [-2.726, 6.151, 8.539], [-1.9, 1.86, 8.539], [-5.699, 5.579, 8.539], [-4.873, 1.288, 8.539], [-5.286, 3.433, 8.535], [-6.112, 7.725, 8.535], [-8.259, 2.861, 8.535], [-9.085, 7.153, 8.535], [-11.232, 2.289, 8.535], [-12.058, 6.58, 8.535], [-14.206, 1.717, 8.535], [-15.032, 6.008, 8.535], [-2.313, 4.005, 8.535], [-3.138, 8.297, 8.535], [-7.598, 7.439, 7.11], [-6.772, 3.147, 7.11], [-10.572, 6.866, 7.11], [-9.746, 2.575, 7.11], [-13.545, 6.294, 7.11], [-12.719, 2.003, 7.11], [-1.652, 8.583, 7.11], [-0.826, 4.292, 7.11], [-4.625, 8.011, 7.11], [-3.799, 3.719, 7.11], [-4.212, 5.865, 7.016], [-3.386, 1.574, 7.016], [-7.186, 5.293, 7.016], [-6.36, 1.001, 7.016], [-10.159, 4.721, 7.016], [-9.333, 0.429, 7.016], [-13.132, 4.148, 7.016], [-12.306, -0.143, 7.016], [-1.239, 6.437, 7.016], [-0.413, 2.146, 7.016]]}}], "notes_on_the_results": {"notes": ["the sheet is chemically bound, by over 1 J/m², so mixed states may lie in its gap, and the barriers only say where the free sheet's edges would lie"]}, "run_times": ["starting structure from the learned potential PET-MAD, 2 runs (162 to 182 atoms): 105 to 125 s each on 16 vCPUs (AMD EPYC).", "r²SCAN+rVV10 relaxation in our DFT code, 2 runs (162 to 182 atoms): 1,311 to 1,524 s each on 60 vCPUs (AMD EPYC).", "r²SCAN+rVV10 single point in our DFT code, 2 runs (162 to 182 atoms): 220 to 253 s each on 60 vCPUs (AMD EPYC).", "r²SCAN+rVV10 single points on the whole and its two parts in our DFT code, 2 runs (162 to 182 atoms): 220 to 514 s each on 60 vCPUs (AMD EPYC)."]}